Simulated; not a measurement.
{"formula": "C19H31ClN2O", "space_group": "P1", "property": "relaxed structure and formation energy", "method": {"name": "r²SCAN+rVV10", "program": "dft", "known_error": "On molecular and organic crystals with hydrogen in our tests, none with a Hubbard U, it put 14 formation energies 0.1 eV per atom below their measured enthalpies, and made volumes 5% too small, on average. Its competing phases and elements may have used any of our builds. Put on one zero, their energies agreed within 0.13 meV per atom in nine of ten, but about one magnetic run in fifty ended in another state."}, "notes": ["The hull is built from a list of measured and predicted phases of these elements, in the same method. Most of those were relaxed by a learned potential and then loosely by DFT, which in a few left the potential's cell as it was.", "The formation energy leaves out zero-point energy, which matters with so much hydrogen, and in our tests those of compounds rich in N–H bonds lay 0.06 to 0.19 eV per atom below their measured enthalpies.", "The cohesive energy is relative to free atoms, and not to free molecules.", "An organic compound can lie far above the hull and still keep, since its bonds change only over high barriers.", "The groups are judged by their atoms' distances, and leave out bonds to metals.", "A label such as C1 counts that element's sites, in the structure's order.", "The formation energy is relative to graphite, H₂ molecules, O₂ molecules, N₂ molecules and Cl₂ molecules.", "Our list of phases has no other structure of this formula, so none was compared.", "In a crystal of molecules, the gap in r²SCAN+rVV10 was typically 35 to 45% narrower than by G₀W₀ in our tests."], "values": {"formation_energy_eV_per_atom": -0.188, "energy_above_hull_meV_per_atom": 109, "cohesive_energy_eV_per_atom": 4.5, "band_gap_eV": 4.61, "gap_is_direct": false, "least_direct_gap_eV": 4.65, "density_g_per_cm3": 1.25, "volume_Å3_per_atom": 8.34, "magnetic_order": "none", "covalent_groups_of_non_metals_per_formula_unit": {"C19H31N2O": 1}, "dimensions_of_bonding": 0, "is_polar": true, "nearest_neighbours_Å": {"H–N": 1.02, "C–H": 1.08, "C–O": 1.23, "C–C": 1.39, "H–Cl": 2.08}, "neighbours": {"C1, C9, C10, C13 and C19": "1 H at 1.08 to 1.09 Å and 2 C at 1.39 to 1.40 Å (C–C–C 120 to 121°)", "C2 and C7": "2 H at 1.09 Å (107° apart), 1 N at 1.45 to 1.51 Å and 1 C at 1.51 to 1.53 Å (N–C–C 113°)", "C3 and C15": "1 H at 1.09 Å, 2 C at 1.51 to 1.53 Å and 1 N at 1.53 Å", "C4, C5, C11, C12, C16 and C18": "2 H at 1.09 to 1.10 Å (106 to 107° apart) and 2 C at 1.51 to 1.53 Å (C–C–C 110 to 118°)", "C6": "1 O at 1.23 Å, 1 N at 1.35 Å (O–C–N 122°) and 1 C at 1.52 Å", "C8 and C17": "3 H at 1.09 Å and 1 C at 1.52 Å", "C14": "3 C (2 at 1.40 and 1 at 1.51 Å)", "H1, H2, H3, H4, H5, H6, H8, H9, H11, H12, H13, H14, H15, H16, H17, H18, H19, H20, H21, H22, H23, H24, H25, H26, H27, H28, H29, H30 and H31": "1 C at 1.08 to 1.10 Å", "H7": "1 N at 1.05 Å, facing 1 Cl at 2.08 Å (N–H···Cl 164°)", "H10": "1 N at 1.02 Å, facing 1 Cl at 2.28 Å (N–H···Cl 151°)", "O": "1 C at 1.23 Å", "N1": "1 H at 1.05 Å and 3 C (1 at 1.51 and 2 at 1.53 Å)", "N2": "1 H at 1.02 Å and 2 C at 1.35 and 1.45 Å (C–N–C 125°)", "Cl": "1 H at 2.08 Å"}, "lowest_mixture_of_other_formulas": [{"formula": "CH4", "space_group": "I-43m", "share_of_atoms": 0.509, "formation_energy_eV_per_atom": -0.258, "structure_is_from": "the Materials Project"}, {"formula": "C", "share_of_atoms": 0.25}, {"formula": "NH3·H2O", "space_group": "Pbca", "share_of_atoms": 0.13, "formation_energy_eV_per_atom": -0.675}, {"formula": "NH4Cl", "space_group": "P-43m", "share_of_atoms": 0.111, "formation_energy_eV_per_atom": -0.706, "structure_is_from": "the Materials Project"}], "energy_above_that_mixture_meV_per_atom": 109}, "structure": {"cell": {"a": 7.173, "b": 7.176, "c": 9.733, "alpha": 102.44, "beta": 95.29, "gamma": 110.61}, "sites": [["C", "1a", 0, 0, 0], ["C", "1a", 0.0054, 0.4328, 0.2394], ["C", "1a", 0.0811, 0.3316, 0.4657], ["C", "1a", 0.1756, 0.5405, 0.168], ["C", "1a", 0.2785, 0.5222, 0.5251], ["C", "1a", 0.2817, 0.7298, 0.5094], ["C", "1a", 0.3793, 0.6631, 0.2704], ["C", "1a", 0.5161, 0.3695, 0.9314], ["C", "1a", 0.6132, 0.8955, 0.8476], ["C", "1a", 0.65, 0.9535, 0.9963], ["C", "1a", 0.7137, 0.3624, 0.7295], ["C", "1a", 0.7245, 0.415, 0.8906], ["C", "1a", 0.7701, 0.8908, 0.7749], ["C", "1a", 0.843, 0.0057, 0.0738], ["C", "1a", 0.871, 0.059, 0.2353], ["C", "1a", 0.8957, 0.347, 0.5231], ["C", "1a", 0.9096, 0.893, 0.2939], ["C", "1a", 0.919, 0.3932, 0.6856], ["C", "1a", 0.9636, 0.9439, 0.851], ["H", "1a", 0.0253, 0.5522, 0.7353], ["H", "1a", 0.0621, 0.8991, 0.2855], ["H", "1a", 0.0849, 0.9393, 0.7934], ["H", "1a", 0.1126, 0.2051, 0.4942], ["H", "1a", 0.1513, 0.0401, 0.0587], ["H", "1a", 0.1282, 0.6451, 0.1202], ["H", "1a", 0.1752, 0.2539, 0.2765], ["H", "1a", 0.1948, 0.4289, 0.08], ["H", "1a", 0.3069, 0.5391, 0.6401], ["H", "1a", 0.3672, 0.9373, 0.3927], ["H", "1a", 0.401, 0.4868, 0.4819], ["H", "1a", 0.448, 0.5586, 0.2967], ["H", "1a", 0.4165, 0.2083, 0.8816], ["H", "1a", 0.4815, 0.7616, 0.216], ["H", "1a", 0.4448, 0.4666, 0.8949], ["H", "1a", 0.4635, 0.8611, 0.7893], ["H", "1a", 0.5238, 0.3956, 0.047], ["H", "1a", 0.5296, 0.9652, 0.0533], ["H", "1a", 0.6093, 0.2015, 0.682], ["H", "1a", 0.6475, 0.4571, 0.6838], ["H", "1a", 0.7344, 0.0784, 0.2647], ["H", "1a", 0.7428, 0.8479, 0.6586], ["H", "1a", 0.7986, 0.3253, 0.9347], ["H", "1a", 0.7665, 0.2011, 0.4769], ["H", "1a", 0.8207, 0.5783, 0.9375], ["H", "1a", 0.8015, 0.7427, 0.2293], ["H", "1a", 0.8532, 0.4641, 0.4885], ["H", "1a", 0.8625, 0.3577, 0.1639], ["H", "1a", 0.8907, 0.9059, 0.4052], ["H", "1a", 0.9813, 0.2912, 0.7252], ["H", "1a", 0.9839, 0.5432, 0.3259], ["O", "1a", 0.2232, 0.8377, 0.5975], ["N", "1a", 0.0415, 0.2704, 0.3019], ["N", "1a", 0.3625, 0.7959, 0.4002], ["Cl", "1a", 0.4375, 0.1927, 0.2785]], "relaxed_in": "r²SCAN+rVV10", "before_relaxation": {"source": "a measured one from the Crystallography Open Database", "space_group": "P1", "cell": {"a": 7.292, "b": 7.323, "c": 9.797, "alpha": 102.69, "beta": 94.99, "gamma": 109.83}, "sites": [["C", "1a", 0, 0, 0], ["C", "1a", 0.0029, 0.4303, 0.2335], ["C", "1a", 0.0746, 0.3355, 0.4613], ["C", "1a", 0.1717, 0.5351, 0.1639], ["C", "1a", 0.2697, 0.5188, 0.5197], ["C", "1a", 0.2753, 0.7232, 0.5047], ["C", "1a", 0.3696, 0.6537, 0.2658], ["C", "1a", 0.5163, 0.3755, 0.9249], ["C", "1a", 0.6255, 0.9022, 0.8467], ["C", "1a", 0.6579, 0.9611, 0.9939], ["C", "1a", 0.7105, 0.3675, 0.7227], ["C", "1a", 0.7185, 0.4155, 0.8831], ["C", "1a", 0.7792, 0.8943, 0.7758], ["C", "1a", 0.8454, 0.0104, 0.0722], ["C", "1a", 0.8698, 0.0658, 0.2332], ["C", "1a", 0.8935, 0.3589, 0.5179], ["C", "1a", 0.9062, 0.9036, 0.2937], ["C", "1a", 0.9101, 0.3933, 0.6785], ["C", "1a", 0.9673, 0.9437, 0.8521], ["H", "1a", 0.0081, 0.5256, 0.7307], ["H", "1a", 0.0401, 0.9122, 0.2882], ["H", "1a", 0.071, 0.9308, 0.7993], ["H", "1a", 0.1026, 0.2254, 0.4898], ["H", "1a", 0.1297, 0.0306, 0.0507], ["H", "1a", 0.132, 0.6306, 0.1209], ["H", "1a", 0.1458, 0.2488, 0.2715], ["H", "1a", 0.1842, 0.438, 0.0862], ["H", "1a", 0.2939, 0.5336, 0.6219], ["H", "1a", 0.3587, 0.9021, 0.3912], ["H", "1a", 0.3744, 0.486, 0.4773], ["H", "1a", 0.4247, 0.5597, 0.2913], ["H", "1a", 0.4337, 0.238, 0.878], ["H", "1a", 0.4557, 0.7367, 0.2117], ["H", "1a", 0.4589, 0.4666, 0.8947], ["H", "1a", 0.4997, 0.8716, 0.7992], ["H", "1a", 0.5232, 0.3959, 0.0268], ["H", "1a", 0.5522, 0.9697, 0.0461], ["H", "1a", 0.6247, 0.2313, 0.6776], ["H", "1a", 0.6555, 0.4559, 0.6898], ["H", "1a", 0.7432, 0.0829, 0.259], ["H", "1a", 0.7568, 0.8585, 0.6755], ["H", "1a", 0.7823, 0.3328, 0.9164], ["H", "1a", 0.7867, 0.2352, 0.4763], ["H", "1a", 0.8, 0.5574, 0.9204], ["H", "1a", 0.8047, 0.7705, 0.2393], ["H", "1a", 0.8624, 0.4677, 0.493], ["H", "1a", 0.8848, 0.365, 0.1595], ["H", "1a", 0.8938, 0.9292, 0.3901], ["H", "1a", 0.9515, 0.2952, 0.7045], ["H", "1a", 0.9843, 0.5283, 0.3101], ["O", "1a", 0.2223, 0.832, 0.5944], ["N", "1a", 0.038, 0.272, 0.2982], ["N", "1a", 0.3506, 0.7849, 0.3943], ["Cl", "1a", 0.426, 0.1833, 0.2774]]}}, "measured": ["Measured at 150 K: a = 7.292 Å, b = 7.323 Å, c = 9.797 Å, α = 102.69°, β = 94.99° and γ = 109.83° (Journal of Organic Chemistry, 2012; COD 4027404). The relaxed volume is 4.8% smaller. In the measured cell, the relaxed fractional coordinates put every atom but H within 0.10 Å of its measured place, and every H within 0.28 Å. A measured place of H is often rough, above all where it was found with X-rays, which hardly see H and put it too near the atom that it is bonded to."], "notes_on_the_results": {"notes": ["DFT reaches this structure both by itself and after a learned potential has taken the relaxation's first steps. No distortion of lower symmetry was looked for, except any that an order of spins or orbitals brings, so the crystal may be unstable against one.", "The strongest bonds, judged by their lengths, form separate C₁₉H₃₁ON₂ groups and single Cl atoms, and the shortest contact between those is H–Cl at 2.08 Å. Between atoms other than H it is N–Cl at 3.10 Å.", "No moments survive from a start with parallel spins.", "The band gap is indirect, from the zone-boundary point k = (0.5, −0.5, 0) to the zone-boundary point k = (0, 0.5, −0.5). The least direct gap lies at the zone-boundary point k = (0, 0.5, −0.5). Here k is in the reciprocal axes of the conventional cell."]}, "run_times": {"relaxation_and_ground_state": ["The learned potential PET-MAD, first guess at the structure, which DFT may not use (54 atoms): 32 s on 4 vCPUs (Intel Xeon).", "r²SCAN+rVV10 single point, 2 runs (54 atoms, spin-polarised): 17 s (18 k-points) and 17 s (24 k-points) on 16 vCPUs (AMD EPYC).", "r²SCAN+rVV10 relaxation, 4 runs (54 atoms): from 26 s (18 k-points, 11 steps) to 28 s (18 k-points, 9 steps) on 16 vCPUs (AMD EPYC), summing to 1.8 min.", "r²SCAN+rVV10 single point with band energies, 2 runs (54 atoms, 24 k-points): 17 s (bands at 44 k-points) and 28 s (bands at 92 k-points) on 16 vCPUs (AMD EPYC).", "Together these used 52 vCPU-minutes."]}}